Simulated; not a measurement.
{"stack_from_the_bottom_up": "C54 TiSi2(001) | 7 atomic planes of Ta-terminated rock-salt TaN(111) | C54 TiSi2(001)", "subject": "The electrical resistance and the adhesion of a thin crystalline layer between two conductors, as at the floor of a via in a chip's wiring.", "series": ["Conductors on both sides of 7 atomic planes of Ta-terminated rock-salt TaN(111) (what changes is the conductor, and with it the match of the lattices)", "Liners between two crystals of C54 TiSi2(001) (what changes is the liner, which is one sheet, a film of about 1 nm, or a few such films)"], "method": {"structure": "Plane-wave PAW r²SCAN in our DFT code, at 0 K, with a smooth cutoff centred on 510 eV and no spin–orbit coupling. The slab has 139 atoms and 59 Å², with vacuum beyond it and a dipole correction. Its crystals share one plane lattice, at which each bulk was relaxed along the normal. Each lead's outer planes keep that bulk's spacing, and the upper ones move as one block. The rest was relaxed with 12 k-points in the plane and 0.2 eV of Gaussian smearing, without spin.", "search": "The learned potentials PET-MAD-XS and PET-MAD proposed forms, in 1,080 relaxations and short anneals. Those varied each crystal's translation and twin, and the number of each lead's atoms at its face (by whole formula units), which come from or go to its bulk. The first, independent searches ended 0.01 and 0.03 J/m² over PET-MAD's lowest, and others went on from their forms, so a lower one may well exist. r²SCAN relaxed 3 forms, and the lowest that kept both leads' crystals whole is given, whose start PET-MAD had put 0.03 J/m² over its own. The faces, their terminations and orientation, and the repeat were chosen, and not searched. The interfaces were kept sharp, so mixing and reaction weren't tried. A separate search, which let N move, follows the structure.", "resistance": "Landauer transmission at zero bias between two semi-infinite perfect crystals, from plane-wave PAW DFT in our DFT code, in r²SCAN, PBEsol and LAK (the meta-GGA of Lebeda, Aschebrock and Kümmel), all on one structure. The junction's potential comes from a slab of 238 atoms, with about 15 Å or more of each crystal, k-points that span 38 Å or more, a Gaussian smearing of 0.1 eV and no search for lower electronic states. Each crystal's potential comes from a bulk run of its own. The plane waves fade out smoothly around 510 eV in r²SCAN, 480 eV in PBEsol and 570 eV in LAK. The conductance per area, G, is averaged over the electrons' energies at 300 K, with the atoms at rest, and is summed over 100 inequivalent k-points in r²SCAN, on a fixed mesh of 14×14. With G₁ and G₂ the perfect crystals' ballistic conductances, the specific resistance is 1/G − (1/G₁ + 1/G₂)/2, a formula that takes the arriving electrons' directions to be randomised. 1 fΩ m² is 10⁻¹⁵ Ω m².", "adhesion": "The work of adhesion parts two materials. A bare lead is left with a perfect, pure face, for which any atoms come from or go to its bulk, and a film stays on its other side. The stack has the same layers from both ends, so only its upper side was parted. Each half keeps the stack's plane lattice, and was shaken and relaxed by r²SCAN, with no search for reconstructions. The energies are single points with 28 k-points and 0.15 eV of smearing, extrapolated to none, each with a search for lower electronic states, which tries other magnetic orders in r²SCAN only. PBEsol and RPBE use r²SCAN's structures, scaled evenly to their own mean volume of the two leads."}, "checks_and_errors": {"resistance": "This method missed its lab check. On sharp joins of 27 pairs of elemental metals, the main method differed from the resistances measured in cold, mostly sputtered multilayers by a factor of 1.8 on average, with 16 too high, and several off by over threefold. A magnet counted by a quarter of the sum of its two spins' resistances. Without the 4 pairs that mix most in those samples the mean factor was 1.6. Where two pairs' measurements differ by over 75%, it ordered them rightly 83% of the time. Through a layer of h-BN it was many orders of magnitude under the one measurement, whose transferred sheet may not have been in clean contact. We found no usable measurement for a conducting liner, a residue or a compound's join. As a second code, SIESTA with TBtrans repeated 88 of our smaller junctions in PBEsol, on the same structures and by the same formula. Of those, 53 had a liner or residue, and 81 were drawn at random. It gave no result on 2 more. It hadn't finished 2 more. Our DFT code's whole resistance differed from SIESTA's by a median 1.9%, and by at most 17%.", "adhesion": "Works of adhesion missed our lab check, on 12 similar pairs, nearly all with Cu. Clean cells at 0 K differed from the measurements, most of which were made hot, by 99% of their size on average (10 too high).", "our_tests_of_these_stacks": "In 12 stacks, longer leads with refined k-points moved the resistance by under 4%, but by 9% through graphene. In eight, denser k-points moved the work by under 1%. Relaxing 4 Å more of each lead moved the work by up to 3%, and the resistance by up to 4% in six joins and by 5, 9 and 21% through three crystalline films. In 11 such stacks drawn at random, a search of twice the effort from another seed found a form over 0.01 J/m² lower once, by 0.08 J/m². The match matters more: Mo(001) | TiN(001) | Mo(001) had about three times the resistance and twice the adhesion with Mo[100] along TiN[110], atom for atom, as with their cube axes aligned, at 8:9 cells. ", "limits": "The film has no vacancies or grain boundaries, and its atoms are at rest, so it lacks a real film's own resistivity, and its resistance needn't rise with its thickness. A real liner is often amorphous, off its formula or oxidised. A small repeat has no widely spaced misfit dislocations, and fixes the crystals' orientation and strain. The given work keeps TaN's Ta face ideal, both in the stack and bare, though the bare face is only a local minimum. "}, "layers_in_r²SCAN": {"lower TiSi2": {"crystal": "C54", "axes_of_its_indices_A": [4.8, 8.2, 8.5], "surface_cells": 3, "principal_strains_in_the_plane_percent": [0.0, -0.2], "strain_along_the_normal_percent": 0.0}, "TaN": {"crystal": "rock salt", "surface_cells": 7, "principal_strains_in_the_plane_percent": [0.4, 0.0], "height_from_its_lowest_atom_to_its_highest_A": 8.01, "mean_and_largest_distance_of_an_atom_from_its_crystal's_site_A": [0.15, 0.33], "least_angle_between_its_closest_rows_of_metal_or_Si_atoms_and_those_of_the_crystal_below_deg": 18}, "upper TiSi2": {"crystal": "C54", "axes_of_its_indices_A": [4.8, 8.2, 8.5], "surface_cells": 3, "principal_strains_in_the_plane_percent": [0.0, -0.2], "strain_along_the_normal_percent": 0.0, "least_angle_between_its_closest_rows_of_metal_or_Si_atoms_and_those_of_the_crystal_below_deg": 18}, "atoms_added_to_the_lower_and_the_upper_lead's_perfect_face": [0, 0]}, "resistance": {"by_method": {"r²SCAN": {"specific_resistance_fOhm_m2": 3.91, "conductance_per_fOhm_m2": 0.1734, "perfect_crystal's_ballistic_conductance_per_fOhm_m2": 0.54, "percent_of_channels_reflected": 67.9, "change_in_the_resistance_on_every_other_k_point_percent": 0.4}, "PBEsol": {"specific_resistance_fOhm_m2": 3.75, "conductance_per_fOhm_m2": 0.1785, "perfect_crystal's_ballistic_conductance_per_fOhm_m2": 0.539, "percent_of_channels_reflected": 66.9, "change_in_the_resistance_on_every_other_k_point_percent": 0.7}, "LAK": {"specific_resistance_fOhm_m2": 3.99, "conductance_per_fOhm_m2": 0.1717, "perfect_crystal's_ballistic_conductance_per_fOhm_m2": 0.544, "percent_of_channels_reflected": 68.4, "change_in_the_resistance_on_every_other_k_point_percent": -0.2}}, "range_across_methods_as_percent_of_their_mean": 6.1, "what_it_adds_to_a_via_of_10_by_10_nm_in_r²SCAN_ohm": 39.1}, "adhesion": {"TaN | upper TiSi2": {"work_of_adhesion_J_m2": {"r²SCAN": 4.38, "PBEsol": 4.56, "RPBE": 3.8}, "work_functions_of_the_parted_faces_in_r²SCAN_eV": {"lower half": 4.92, "upper half": 3.69}}}, "with_copper_for_comparison": {"Cu(111) | 7 atomic planes of Ta-terminated rock-salt TaN(111) | Cu(111)": {"specific_resistance_fOhm_m2": {"r²SCAN": 2.15, "PBEsol": 2.08, "LAK": 2.22}, "least_work_of_adhesion_J_m2": {"r²SCAN": 4.02, "PBEsol": 4.27, "RPBE": 3.26}, "notes": ["These values are for the TaN's ideal Ta face. The lowest form that we found with N moved out from beneath such a face (2 N at the lower face and 2 N at the upper face, where each plane has 9 sites) is 0.63 J/m² lower in r²SCAN (8% of the two interfaces' summed works). Its resistance in fΩ m² is 3.26 in r²SCAN, 3.02 in PBEsol and 3.39 in LAK. Parting that form where it has such N takes 3.08 and 3.06 J/m² in r²SCAN, counted to bare TaN that keeps the moved N, and not to the ideal bare face, which mostly lies higher. That form also has the other twin and another number of atoms at a conductor's face."]}}, "bonds_and_charges_in_r²SCAN": {"lower TiSi2 | TaN": {"spacing_of_the_two_first_layers_A": 2.26, "their_ranges_of_heights_A": [0.52, 0.27], "pairs_of_the_two_materials": {"Si-N": {"shortest_A": 3.46}, "Si-Ta": {"shortest_A": 2.46, "within_3.07_A": {"per_nm2": 22.1, "mean_A": 2.7}}, "Ti-N": {"shortest_A": 3.72}, "Ti-Ta": {"shortest_A": 2.67, "within_3.48_A": {"per_nm2": 11.9, "mean_A": 2.95}}}, "atoms_at_the_interface": {"lower TiSi2": {"Ti": {"atoms": 3, "mean_bader_charge_e": 1.18}, "Si": {"atoms": 6, "mean_bader_charge_e": -0.8}}, "TaN": {"Ta": {"atoms": 7, "mean_bader_charge_e": 1.05}}}}, "TaN | upper TiSi2": {"spacing_of_the_two_first_layers_A": 2.26, "their_ranges_of_heights_A": [0.27, 0.52], "pairs_of_the_two_materials": {"N-Si": {"shortest_A": 3.44}, "N-Ti": {"shortest_A": 3.78}, "Ta-Si": {"shortest_A": 2.45, "within_3.07_A": {"per_nm2": 23.8, "mean_A": 2.74}}, "Ta-Ti": {"shortest_A": 2.68, "within_3.48_A": {"per_nm2": 11.9, "mean_A": 2.92}}}, "atoms_at_the_interface": {"TaN": {"Ta": {"atoms": 7, "mean_bader_charge_e": 1.07}}, "upper TiSi2": {"Ti": {"atoms": 3, "mean_bader_charge_e": 1.18}, "Si": {"atoms": 6, "mean_bader_charge_e": -0.79}}}}, "the leads' deeper relaxed planes": {"lower TiSi2": {"Ti": {"atoms": 6, "mean_bader_charge_e": 1.25}, "Si": {"atoms": 12, "mean_bader_charge_e": -0.62}}, "upper TiSi2": {"Ti": {"atoms": 6, "mean_bader_charge_e": 1.25}, "Si": {"atoms": 12, "mean_bader_charge_e": -0.62}}}, "net_bader_charge_e_per_nm2": {"lower TiSi2": -2.1, "TaN": 4.2, "upper TiSi2": -2.1}}, "notes": ["These values are for the TaN's ideal Ta face. The lowest form that we found with N moved out from beneath such a face (2 N at the lower face and 2 N at the upper face, where each plane has 7 sites) is 0.50 J/m² lower in r²SCAN (6% of the two interfaces' summed works). Its resistance in fΩ m² is 4.76 in r²SCAN, 4.68 in PBEsol and 4.73 in LAK. Parting that form where it has such N takes 3.31 and 3.33 J/m² in r²SCAN, counted to bare TaN that keeps the moved N, and not to the ideal bare face, which mostly lies higher.", "r²SCAN found moments of up to 0.2 μB in the upper half, counting the slab's far faces. The other methods' single points lost them, so those moments may be an artefact of r²SCAN."], "structure": {"about": "The relaxed slab. Its first 18 atoms and its next 18 are perfect crystal, which the lower and the upper lead continue.", "cell_A": [[8.227, 0.0, 0.0], [-4.1135, 7.1532, 0.0], [0.0, 0.0, 43.0]], "atoms_A": [["Si", -1.81, 4.575, 8.631], ["Si", 2.303, 2.191, 8.631], ["Si", 2.303, 6.96, 8.631], ["Si", 4.976, 2.191, 8.631], ["Si", -3.251, 6.96, 8.631], ["Si", 0.862, 4.575, 8.631], ["Ti", 3.64, 4.575, 8.631], ["Ti", -0.474, 2.191, 8.631], ["Ti", -0.474, 6.96, 8.631], ["Si", -1.194, 3.383, 6.5], ["Si", 2.919, 0.998, 6.5], ["Si", 2.919, 5.767, 6.5], ["Si", 4.36, 3.383, 6.5], ["Si", 0.246, 0.998, 6.5], ["Si", 0.246, 5.767, 6.5], ["Ti", -2.531, 5.767, 6.5], ["Ti", 1.583, 3.383, 6.5], ["Ti", 5.696, 0.998, 6.5], ["Ti", -0.2, 1.322, 33.734], ["Ti", -0.2, 6.09, 33.734], ["Ti", 3.914, 3.706, 33.734], ["Si", 2.577, 6.09, 33.734], ["Si", -1.536, 3.706, 33.734], ["Si", 2.577, 1.322, 33.734], ["Si", -2.977, 6.09, 33.734], ["Si", 1.137, 3.706, 33.734], ["Si", 5.25, 1.322, 33.734], ["Ti", 5.971, 0.129, 35.865], ["Ti", -2.256, 4.898, 35.865], ["Ti", 1.857, 2.514, 35.865], ["Si", 3.194, 4.898, 35.865], ["Si", -0.92, 2.514, 35.865], ["Si", 3.194, 0.129, 35.865], ["Si", 0.521, 0.129, 35.865], ["Si", 0.521, 4.898, 35.865], ["Si", 4.634, 2.514, 35.865], ["Ta", -0.863, 2.316, 17.33], ["Ta", 1.924, 1.356, 17.322], ["Ta", 4.81, 0.314, 17.33], ["Ta", 3.771, 6.536, 17.428], ["Ta", -1.483, 5.367, 17.453], ["Ta", 1.457, 4.51, 17.414], ["Ta", 4.402, 3.395, 17.186], ["N", 6.566, 0.735, 18.628], ["N", -2.58, 6.789, 18.648], ["N", 0.329, 5.883, 18.775], ["N", 3.23, 4.641, 18.557], ["N", 5.997, 3.655, 18.65], ["N", 0.91, 2.709, 18.714], ["N", 3.747, 1.739, 18.624], ["Ta", 5.438, 1.976, 20.032], ["Ta", 0.198, 0.854, 19.905], ["Ta", 3.2, 0.072, 20.075], ["Ta", 2.183, 6.132, 19.9], ["Ta", 4.827, 5.178, 19.901], ["Ta", -0.389, 4.102, 19.661], ["Ta", 2.69, 3.071, 20.046], ["N", 5.027, 0.132, 21.246], ["N", 3.768, 6.499, 21.384], ["N", -1.517, 5.363, 21.07], ["N", 1.341, 4.423, 21.099], ["N", 4.556, 3.515, 21.234], ["N", -0.886, 2.41, 20.968], ["N", 1.852, 1.459, 21.189], ["Ta", 3.789, 1.723, 22.303], ["Ta", 6.687, 0.862, 22.438], ["Ta", -2.568, 6.795, 22.377], ["Ta", 0.187, 5.633, 22.511], ["Ta", 3.153, 4.691, 22.346], ["Ta", -1.878, 3.717, 22.487], ["Ta", 0.665, 2.779, 22.477], ["N", 3.223, 0.055, 23.613], ["N", 2.002, 6.164, 23.65], ["N", 5.054, 5.087, 23.642], ["N", -0.278, 3.947, 24.004], ["N", 2.571, 3.005, 23.656], ["N", 5.479, 2.135, 23.749], ["N", 0.264, 1.008, 23.69], ["Ta", 2.007, 1.309, 24.961], ["Ta", 4.918, 0.386, 24.925], ["Ta", 3.774, 6.4, 24.949], ["Ta", -1.337, 5.453, 24.962], ["Ta", 1.547, 4.462, 25.081], ["Ta", 4.302, 3.525, 25.034], ["Ta", -0.949, 2.212, 25.196], ["Ti", -2.367, 4.793, 27.347], ["Ti", 1.82, 2.615, 27.341], ["Ti", 6.107, 0.062, 27.332], ["Si", -0.911, 2.509, 27.632], ["Si", 3.268, 0.15, 27.117], ["Si", 3.216, 4.877, 27.147], ["Si", 0.272, 4.909, 27.256], ["Si", 4.727, 2.28, 27.186], ["Si", 0.55, 0.351, 27.115], ["Ti", -0.184, 3.751, 29.542], ["Ti", 3.911, 1.312, 29.41], ["Ti", 3.933, 6.096, 29.359], ["Si", 6.651, 1.259, 29.546], ["Si", -1.532, 6.119, 29.399], ["Si", 2.613, 3.725, 29.449], ["Si", 1.151, 1.357, 29.464], ["Si", 1.112, 6.064, 29.412], ["Si", 5.243, 3.662, 29.483], ["Ti", 5.968, 2.512, 31.616], ["Ti", 1.858, 0.131, 31.583], ["Ti", 1.845, 4.901, 31.586], ["Si", 7.317, 0.089, 31.589], ["Si", -0.964, 4.928, 31.606], ["Si", 3.186, 2.51, 31.569], ["Si", 0.528, 2.507, 31.608], ["Si", 4.651, 0.129, 31.567], ["Si", 4.638, 4.91, 31.56], ["Ti", -2.651, 5.823, 15.047], ["Ti", 1.625, 3.27, 15.022], ["Ti", 5.837, 1.088, 14.993], ["Si", -1.307, 3.597, 15.201], ["Si", 3.229, 1.11, 15.144], ["Si", 2.876, 5.537, 15.235], ["Si", 0.225, 5.704, 15.241], ["Si", 4.37, 3.421, 14.724], ["Si", 0.254, 1.007, 15.236], ["Ti", -0.467, 4.588, 12.968], ["Ti", 3.634, 2.148, 12.826], ["Ti", 3.628, 6.956, 13.014], ["Si", 6.438, 2.232, 12.87], ["Si", -1.777, 7.002, 12.975], ["Si", 2.293, 4.538, 12.9], ["Si", 0.832, 2.169, 12.926], ["Si", 0.861, 6.935, 12.945], ["Si", 5.027, 4.652, 12.812], ["Ti", 5.701, 3.385, 10.749], ["Ti", 1.595, 0.995, 10.782], ["Ti", 1.583, 5.761, 10.78], ["Si", 7.036, 0.983, 10.802], ["Si", -1.214, 5.774, 10.81], ["Si", 2.913, 3.387, 10.757], ["Si", 0.258, 3.386, 10.798], ["Si", 4.405, 0.967, 10.758], ["Si", 4.349, 5.809, 10.772]]}, "forms_with_N_moved_into_an_interface": {"method": "A separate search moved N from the plane just beneath either Ta face into the interface, and left vacancies. An N counts as moved if it ends beyond the outer Ta plane's mean height. In 495 relaxations, the learned potentials PET-MAD-XS and PET-MAD varied how many moved, their places and the crystals' translation. r²SCAN relaxed their lowest form for 4 counts of moved N. The share between the two faces is the potentials' choice, and an energy covers both. N wasn't taken from deeper planes or dissolved in a neighbour, so a lower form may well exist, and no barrier was calculated. The single points, transmissions and partings are made as for the given form, and the last two only where this one is lower.", "r²SCAN_energy_over_the_lowest_ideal_form_on_the_relaxations'_k_points_J_m2": {"1 N at the lower face and 0 at the upper": -0.29, "1 N at the lower face and 2 at the upper": -0.46, "2 N at the lower face and 2 at the upper": -0.51, "3 N at the lower face and 2 at the upper": -0.49}, "the_lowest": {"form": "At lower TiSi2 | TaN, 2 N, for a plane's 7, lie 0.8 to 1.0 Å beyond the mean height of the TaN's outer Ta plane, and 1.9 to 2.0 Å from the nearest atom (Si or Ti) of the other material. At TaN | upper TiSi2, 2 N, for a plane's 7, lie 1.1 Å beyond the mean height of the TaN's outer Ta plane, and 1.9 Å from the nearest atom (Si) of the other material.", "single_point_energy_over_the_given_form_J_m2": {"r²SCAN": -0.5, "PBEsol": -0.4, "RPBE": -0.53}, "specific_resistance_fOhm_m2": {"r²SCAN": 4.76, "PBEsol": 4.68, "LAK": 4.73}, "work_of_adhesion_with_the_moved_N_left_on_the_TaN_J_m2": {"lower TiSi2 | TaN": {"r²SCAN": 3.31, "PBEsol": 3.59, "RPBE": 2.78}, "TaN | upper TiSi2": {"r²SCAN": 3.33, "PBEsol": 3.57, "RPBE": 2.75}}, "notes": ["Its work is counted to a bare face that keeps that N, whereas the given form's is counted to the ideal one. So it can be the smaller though this stack is lower, and a cut that takes the N from the TaN wasn't tried.", "The TaN's distortion and the other material's face can change too, so the changes in energy and resistance needn't be the moved N's alone."], "structure": {"about": "The relaxed slab. Its first 18 atoms and its next 18 are perfect crystal, which the lower and the upper lead continue.", "cell_A": [[8.227, 0.0, 0.0], [-4.1135, 7.1532, 0.0], [0.0, 0.0, 43.0]], "atoms_A": [["Si", -1.81, 4.575, 8.631], ["Si", 2.303, 2.191, 8.631], ["Si", 2.303, 6.96, 8.631], ["Si", 4.976, 2.191, 8.631], ["Si", -3.251, 6.96, 8.631], ["Si", 0.862, 4.575, 8.631], ["Ti", 3.64, 4.575, 8.631], ["Ti", -0.474, 2.191, 8.631], ["Ti", -0.474, 6.96, 8.631], ["Si", -1.194, 3.383, 6.5], ["Si", 2.919, 0.998, 6.5], ["Si", 2.919, 5.767, 6.5], ["Si", 4.36, 3.383, 6.5], ["Si", 0.246, 0.998, 6.5], ["Si", 0.246, 5.767, 6.5], ["Ti", -2.531, 5.767, 6.5], ["Ti", 1.583, 3.383, 6.5], ["Ti", 5.696, 0.998, 6.5], ["Ti", 4.342, 6.509, 33.841], ["Ti", 0.229, 4.124, 33.841], ["Ti", 4.342, 1.74, 33.841], ["Si", 3.006, 4.124, 33.841], ["Si", 7.119, 1.74, 33.841], ["Si", -1.108, 6.509, 33.841], ["Si", 5.679, 4.124, 33.841], ["Si", 1.565, 1.74, 33.841], ["Si", 1.565, 6.509, 33.841], ["Ti", 2.286, 5.317, 35.972], ["Ti", 6.399, 2.932, 35.972], ["Ti", 2.286, 0.548, 35.972], ["Si", 3.622, 2.932, 35.972], ["Si", 7.736, 0.548, 35.972], ["Si", -0.491, 5.317, 35.972], ["Si", 5.063, 5.317, 35.972], ["Si", 0.949, 2.932, 35.972], ["Si", 5.063, 0.548, 35.972], ["Ta", -0.45, 4.889, 17.483], ["Ta", 2.586, 3.812, 17.542], ["Ta", 5.444, 2.877, 17.448], ["Ta", 0.122, 1.926, 17.436], ["Ta", 3.016, 0.688, 17.567], ["Ta", 1.795, 6.894, 17.503], ["Ta", -3.472, 6.047, 17.529], ["N", -1.067, 3.21, 18.803], ["N", 2.04, 2.143, 16.457], ["N", 4.76, 1.158, 16.664], ["N", 7.668, 0.124, 18.78], ["N", -1.695, 6.16, 18.831], ["N", 1.326, 5.208, 18.755], ["N", 4.355, 4.27, 18.758], ["Ta", -2.206, 4.531, 20.123], ["Ta", 0.845, 3.374, 19.875], ["Ta", 3.612, 2.462, 19.91], ["Ta", 6.383, 1.439, 19.865], ["Ta", 1.321, 0.587, 19.925], ["Ta", 0.124, 6.738, 19.946], ["Ta", 3.045, 5.452, 20.029], ["N", 5.349, 2.828, 21.252], ["N", -0.011, 1.814, 21.193], ["N", 3.066, 0.725, 21.344], ["N", 1.886, 6.856, 21.264], ["N", 4.764, 6.0, 21.253], ["N", -0.402, 4.832, 21.16], ["N", 2.539, 3.879, 21.333], ["Ta", 4.391, 4.244, 22.624], ["Ta", -1.075, 3.16, 22.596], ["Ta", 1.852, 2.149, 22.357], ["Ta", 4.965, 1.187, 22.595], ["Ta", 7.666, 0.261, 22.594], ["Ta", -1.687, 6.039, 22.615], ["Ta", 1.125, 5.2, 22.526], ["N", 3.573, 2.502, 23.663], ["N", 6.652, 1.571, 26.063], ["N", 1.358, 0.476, 23.697], ["N", 0.162, 6.534, 23.788], ["N", 3.006, 5.556, 23.702], ["N", -2.295, 4.468, 26.091], ["N", 0.783, 3.552, 23.78], ["Ta", 2.542, 3.866, 25.019], ["Ta", 5.328, 2.826, 24.947], ["Ta", 0.142, 1.847, 24.938], ["Ta", 3.13, 0.778, 24.965], ["Ta", 1.954, 6.995, 25.0], ["Ta", -3.401, 5.952, 25.052], ["Ta", -0.433, 4.879, 25.176], ["Ti", -1.733, 3.011, 27.483], ["Ti", 2.011, 0.575, 27.436], ["Ti", 2.336, 5.306, 27.374], ["Si", 7.59, 0.449, 27.22], ["Si", -0.189, 4.967, 27.82], ["Si", 3.688, 2.812, 27.203], ["Si", 1.054, 3.022, 27.154], ["Si", 0.345, 7.104, 27.059], ["Si", 5.032, 5.291, 27.536], ["Ti", 0.212, 1.747, 29.443], ["Ti", 0.23, 6.551, 29.609], ["Ti", 4.302, 4.072, 29.541], ["Si", 2.991, 6.497, 29.545], ["Si", -1.22, 4.064, 29.722], ["Si", 3.024, 1.734, 29.487], ["Si", -2.543, 6.508, 29.602], ["Si", 1.59, 4.145, 29.572], ["Si", 5.635, 1.688, 29.526], ["Ti", 6.394, 0.543, 31.692], ["Ti", -1.84, 5.33, 31.728], ["Ti", 2.294, 2.927, 31.684], ["Si", 3.611, 5.309, 31.681], ["Si", -0.47, 2.892, 31.709], ["Si", 3.582, 0.571, 31.707], ["Si", 0.941, 0.575, 31.664], ["Si", 0.946, 5.313, 31.697], ["Si", 5.097, 2.91, 31.675], ["Ti", -2.323, 5.755, 15.095], ["Ti", 1.506, 3.368, 14.967], ["Ti", 5.663, 1.084, 14.959], ["Si", -1.109, 3.334, 15.312], ["Si", 2.687, 1.052, 14.917], ["Si", 2.938, 5.666, 15.359], ["Si", 0.373, 5.781, 15.172], ["Si", 4.294, 3.593, 15.143], ["Si", 0.09, 0.565, 15.245], ["Ti", -0.448, 4.552, 12.993], ["Ti", 3.665, 2.214, 12.949], ["Ti", 3.607, 6.938, 12.919], ["Si", 6.457, 2.211, 12.876], ["Si", -1.784, 6.914, 12.847], ["Si", 2.352, 4.592, 12.881], ["Si", 0.831, 2.129, 12.901], ["Si", 0.849, 6.955, 12.896], ["Si", 4.978, 4.583, 12.959], ["Ti", 5.697, 3.391, 10.771], ["Ti", 1.581, 0.986, 10.764], ["Ti", 1.592, 5.766, 10.762], ["Si", 7.022, 0.998, 10.782], ["Si", -1.181, 5.737, 10.789], ["Si", 2.907, 3.377, 10.785], ["Si", 0.266, 3.383, 10.797], ["Si", 4.364, 1.005, 10.785], ["Si", 4.374, 5.765, 10.782]]}}}, "run_times": ["r²SCAN relaxation of a bulk crystal, in our DFT code, 2 runs (2 to 6 atoms): 6 to 27 s each on 8 vCPUs (AMD EPYC).", "r²SCAN relaxation of the bulk crystals on their common plane lattice, in our DFT code (2 atoms): 129 s on 16 vCPUs (AMD EPYC).", "search for the stack's forms with the learned potentials PET-MAD-XS and PET-MAD, 4 runs (139 atoms): 919 to 1,869 s each on 16 vCPUs (AMD EPYC, Intel Xeon).", "r²SCAN relaxation of the stack, in our DFT code, 3 runs (139 atoms): 38 to 46 s each on one H200.", "r²SCAN single point, in our DFT code, 3 runs (45 to 139 atoms): 53 to 90 s each on one H200.", "r²SCAN relaxation of one of the parted halves, in our DFT code, 2 runs (45 to 94 atoms): 9 to 21 s each on one H200.", "PBEsol relaxation of a bulk crystal, in our DFT code (6 atoms): 28 s on 16 vCPUs (AMD EPYC).", "PBEsol single point, in our DFT code, 3 runs (45 to 139 atoms): 15 to 38 s each on one H200.", "RPBE relaxation of a bulk crystal, in our DFT code (6 atoms): 38 s on 16 vCPUs (AMD EPYC).", "RPBE single point, in our DFT code, 3 runs (45 to 139 atoms): 12 to 38 s each on one H200.", "r²SCAN transmission in our DFT code (238 atoms): 98 s on one H200.", "PBEsol transmission in our DFT code (238 atoms): 93 s on one H200.", "LAK transmission in our DFT code (238 atoms): 121 s on one H200.", "search for forms with N moved into an interface with the learned potentials PET-MAD-XS and PET-MAD (139 atoms): 1,001 s on 16 vCPUs (Intel Xeon).", "r²SCAN relaxation of the stack, in our DFT code, 4 runs (139 atoms): 36 to 49 s each on one H100.", "r²SCAN single point, in our DFT code, 3 runs (94 to 139 atoms): 77 to 89 s each on one H100.", "PBEsol single point, in our DFT code, 3 runs (94 to 139 atoms): 31 to 44 s each on one H100.", "RPBE single point, in our DFT code, 3 runs (94 to 139 atoms): 41 to 43 s each on one H100.", "r²SCAN relaxation of one of the parted halves, in our DFT code, 4 runs (45 to 94 atoms): 12 to 25 s each on one H100.", "r²SCAN single point, in our DFT code, 2 runs (45 atoms): 1,412 to 1,665 s each on 16 vCPUs (Intel Xeon).", "PBEsol single point, in our DFT code, 2 runs (45 atoms): 110 to 303 s each on 16 vCPUs (AMD EPYC, Intel Xeon).", "RPBE single point, in our DFT code, 2 runs (45 atoms): 125 to 201 s each on 16 vCPUs (AMD EPYC, Intel Xeon).", "r²SCAN single point, in our DFT code, in which at least one calculation stopped for want of memory, 2 runs: 658 to 673 s each on 16 vCPUs (Intel Xeon).", "PBEsol single point, in our DFT code, in which at least one calculation stopped for want of memory, 2 runs: 162 to 204 s each on 16 vCPUs (AMD EPYC).", "RPBE single point, in our DFT code, in which at least one calculation stopped for want of memory, 2 runs: 169 to 235 s each on 16 vCPUs (AMD EPYC, Intel Xeon).", "r²SCAN transmission in our DFT code (238 atoms): 131 s on one H100.", "PBEsol transmission in our DFT code (238 atoms): 103 s on one H100.", "LAK transmission in our DFT code (238 atoms): 121 s on one H100."]}